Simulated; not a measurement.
{"material": "amorphous Mg₀.₆Y₀.₄O₁.₂ on 4H-SiC", "family": "amorphous insulators on GaN and silicon carbide", "design": {"channel": "4H-SiC", "host": "Mg", "guest": "Y", "share": 0.4, "nitrogen": 0}, "what": "one cell of amorphous Mg₀.₆Y₀.₄O₁.₂", "formula": "Mg30Y20O60", "method": "Quenched from the melt with the learned potential PET-MAD, which also gave the vibrations, and relaxed with its cell in r²SCAN (our DFT code). The gap with vibrations is from one snapshot, so its difference from the gap at rest is noisy. A gap is at Γ. It passes over one filled level for every 20 anions, and up to as many empty ones that are spread over fewer than ten atoms. The optical permittivity is from r²SCAN in VASP.", "check_against_measurements": {"summary": "Barriers for holes were compared with 18 photoemission values from three groups, mostly of simple oxides on GaN. A change of insulator within one group's values was 0.63 eV off, against 1.03 eV for predicting no change, but among the metal oxides alone it was hardly better than predicting no change. Barriers for electrons failed the same check (1.6 eV off, no better than no change), and oxynitrides, the interface's own dipole and the other properties are unchecked.", "properties": {"barrier for holes": {"bar": "missed, with an error in a change of 0.63 eV, where 0.5 was allowed and predicting no change gives 1.03", "least_change_taken_as_resolved": "0.65 eV"}}, "failed": {"barrier for electrons": "an error in a change of 1.63 eV, against a bar of 0.50 and 1.60 for predicting no change"}}, "known_limit": "Against 12 measured cases on GaN and SiC, ten of this method's conduction edges were within about 0.8 eV, as often high as low. MgO's was about 3 eV too low, and that of an oxide of Al and Ti 1.5 eV too high. So a change in the barrier for electrons between insulators was no better than predicting none.", "caveats": ["By our own rule, a cell is partly crystallised if its cations' strongest Bragg peak is over half a perfect crystal's. Glassy ones have 0.15 to 0.4 of it, and some lie between.", "The hybrid's gaps of these glasses can miss those of real films by about 2 eV either way. Silica's is 9.9 eV against a measured 8.9 (Afanas'ev and Stesmans, 2000), and MgO's barriers on GaN are 2.3 eV for holes and 0.1 for electrons, against a measured 1.2 and 2.8 (Supardan and colleagues, 2019)."], "quench_ps": 14.1, "partly_crystallised": false, "density_g_cm3": 3.974, "optical_permittivity_zz": 3.324, "gap_ev": {"r2scan": 3.897, "hse06": 4.835, "dielectric_dependent_pbe0": 6.029, "dielectric_dependent_pbe0_with_vibrations": 5.752}, "cations": {"Mg": {"anions_around": 4.533, "median_bond_angstrom": 2.014}, "Y": {"anions_around": 6.1, "median_bond_angstrom": 2.278}}, "largest_force_left_ev_angstrom": 0.034, "structure_from_learned_potential": {"lattice_angstrom": [[11.325, 0.0, 0.0], [0.0, 11.325, 0.0], [0.0, 0.0, 11.325]], "sites_fractional": [["Mg", 0.2338, 0.8509, 0.8535], ["O", 0.8855, 0.0236, 0.606], ["O", 0.4219, 0.7922, 0.4996], ["Y", 0.0846, 0.5606, 0.2473], ["O", 0.6832, 0.9056, 0.1459], ["Y", 0.9903, 0.8024, 0.9442], ["O", 0.5121, 0.114, 0.9064], ["O", 0.6725, 0.2063, 0.4388], ["Y", 0.159, 0.8431, 0.1776], ["O", 0.0148, 0.1988, 0.7957], ["Y", 0.3526, 0.6388, 0.3884], ["O", 0.284, 0.9715, 0.244], ["Y", 0.3368, 0.3773, 0.2265], ["Mg", 0.4405, 0.4307, 0.6463], ["O", 0.7082, 0.2441, 0.7007], ["Mg", 0.7756, 0.9513, 0.726], ["Y", 0.6819, 0.195, 0.8862], ["Y", 0.6297, 0.8641, 0.4681], ["Y", 0.1908, 0.1245, 0.7807], ["O", 0.9902, 0.2257, 0.0542], ["Mg", 0.8202, 0.2906, 0.424], ["O", 0.4583, 0.3062, 0.532], ["O", 0.3768, 0.0984, 0.6798], ["Y", 0.8287, 0.5432, 0.9927], ["O", 0.3386, 0.5615, 0.5848], ["Mg", 0.4837, 0.9762, 0.7923], ["O", 0.0372, 0.9214, 0.3284], ["Mg", 0.3211, 0.2113, 0.5573], ["O", 0.8183, 0.0645, 0.8539], ["Mg", 0.9224, 0.4684, 0.5256], ["O", 0.1365, 0.0492, 0.6116], ["O", 0.638, 0.602, 0.0893], ["Y", 0.0209, 0.2813, 0.2438], ["Mg", 0.066, 0.2014, 0.5487], ["Mg", 0.1604, 0.2805, 0.0242], ["O", 0.8834, 0.4515, 0.1491], ["Mg", 0.3966, 0.2652, 0.8957], ["Mg", 0.9707, 0.0828, 0.9493], ["O", 0.2663, 0.1573, 0.9553], ["O", 0.9765, 0.4325, 0.365], ["O", 0.6651, 0.7015, 0.3679], ["Y", 0.681, 0.0951, 0.2756], ["Mg", 0.9279, 0.0181, 0.4331], ["O", 0.8284, 0.5734, 0.6328], ["O", 0.0681, 0.5129, 0.6057], ["Mg", 0.5187, 0.2176, 0.1103], ["Mg", 0.308, 0.044, 0.0775], ["O", 0.6816, 0.1677, 0.0822], ["O", 0.7394, 0.4507, 0.4245], ["O", 0.6446, 0.7504, 0.6212], ["Mg", 0.5691, 0.6328, 0.2415], ["Mg", 0.0489, 0.7733, 0.4157], ["O", 0.5446, 0.8538, 0.9394], ["Mg", 0.6696, 0.7674, 0.0274], ["O", 0.2044, 0.3759, 0.873], ["O", 0.4885, 0.2556, 0.2753], ["Mg", 0.8704, 0.1725, 0.6968], ["O", 0.5754, 0.5284, 0.6199], ["O", 0.7831, 0.9541, 0.3677], ["O", 0.5256, 0.9989, 0.3756], ["O", 0.9321, 0.6803, 0.3141], ["Y", 0.2944, 0.9422, 0.562], ["Mg", 0.8192, 0.2876, 0.0965], ["O", 0.184, 0.7129, 0.3259], ["Y", 0.8578, 0.845, 0.2153], ["O", 0.9931, 0.9316, 0.0824], ["Y", 0.017, 0.6675, 0.6949], ["O", 0.1379, 0.7124, 0.8368], ["Mg", 0.4125, 0.767, 0.0262], ["Mg", 0.8336, 0.5284, 0.2981], ["O", 0.4352, 0.3513, 0.0465], ["Y", 0.5292, 0.5017, 0.9613], ["Y", 0.7007, 0.4386, 0.7288], ["O", 0.293, 0.096, 0.4413], ["O", 0.0869, 0.8063, 0.579], ["Mg", 0.7532, 0.6956, 0.7358], ["O", 0.279, 0.8789, 0.0168], ["Mg", 0.2074, 0.4578, 0.5298], ["Mg", 0.4517, 0.9033, 0.2455], ["O", 0.2327, 0.4773, 0.3603], ["Mg", 0.5666, 0.3624, 0.3962], ["O", 0.8335, 0.2251, 0.2619], ["Mg", 0.0201, 0.9379, 0.6761], ["O", 0.0905, 0.9621, 0.8423], ["O", 0.0269, 0.1571, 0.3924], ["O", 0.2157, 0.21, 0.2127], ["O", 0.0948, 0.681, 0.0822], ["Mg", 0.1632, 0.0696, 0.3272], ["O", 0.8379, 0.7356, 0.0364], ["O", 0.1703, 0.4347, 0.1191], ["Mg", 0.5868, 0.9975, 0.0318], ["O", 0.4328, 0.7395, 0.2051], ["O", 0.8823, 0.8089, 0.7636], ["O", 0.9215, 0.3028, 0.5864], ["O", 0.5045, 0.3751, 0.8027], ["Y", 0.1885, 0.5592, 0.9558], ["O", 0.47, 0.0534, 0.1457], ["O", 0.1917, 0.3019, 0.6174], ["Mg", 0.6883, 0.5997, 0.509], ["O", 0.7416, 0.3716, 0.9379], ["O", 0.9806, 0.5329, 0.8612], ["Mg", 0.3994, 0.1105, 0.3096], ["O", 0.3773, 0.6178, 0.9437], ["O", 0.6811, 0.5931, 0.8512], ["O", 0.6148, 0.9854, 0.6687], ["Y", 0.0539, 0.3819, 0.7558], ["O", 0.4767, 0.5039, 0.3143], ["Y", 0.5763, 0.157, 0.5901], ["Y", 0.4596, 0.6995, 0.6657], ["O", 0.3589, 0.8601, 0.7363]]}, "structure_after_r2scan": {"lattice_angstrom": [[11.172, 0.183, 0.034], [0.183, 11.423, 0.1], [0.034, 0.1, 11.354]], "sites_fractional": [["Mg", 0.237, 0.8423, 0.8506], ["O", 0.893, 0.0266, 0.6094], ["O", 0.4181, 0.7883, 0.4952], ["Y", 0.0826, 0.5628, 0.2456], ["O", 0.6649, 0.8941, 0.1556], ["Y", 0.9887, 0.8052, 0.9436], ["O", 0.5206, 0.106, 0.8994], ["O", 0.6775, 0.2041, 0.4464], ["Y", 0.1605, 0.8427, 0.1772], ["O", 0.0298, 0.194, 0.7983], ["Y", 0.3513, 0.6376, 0.3873], ["O", 0.2814, 0.971, 0.2446], ["Y", 0.3363, 0.3766, 0.2283], ["Mg", 0.4397, 0.4325, 0.6488], ["O", 0.7168, 0.2485, 0.7071], ["Mg", 0.7854, 0.9548, 0.7302], ["Y", 0.6825, 0.1975, 0.8904], ["Y", 0.6299, 0.8623, 0.4683], ["Y", 0.2041, 0.1068, 0.7772], ["O", 0.9874, 0.2275, 0.0542], ["Mg", 0.8277, 0.285, 0.4313], ["O", 0.4677, 0.3135, 0.5342], ["O", 0.3903, 0.1026, 0.664], ["Y", 0.8309, 0.5442, 0.9946], ["O", 0.3331, 0.5615, 0.5822], ["Mg", 0.4961, 0.9664, 0.7939], ["O", 0.033, 0.9217, 0.3251], ["Mg", 0.331, 0.222, 0.5486], ["O", 0.8243, 0.0674, 0.8559], ["Mg", 0.9212, 0.4652, 0.5287], ["O", 0.1509, 0.0384, 0.6053], ["O", 0.6377, 0.6009, 0.091], ["Y", 0.0149, 0.2884, 0.2409], ["Mg", 0.0789, 0.1957, 0.5422], ["Mg", 0.1604, 0.2788, 0.0268], ["O", 0.8841, 0.4522, 0.1527], ["Mg", 0.3785, 0.288, 0.8952], ["Mg", 0.9763, 0.0846, 0.9506], ["O", 0.2681, 0.1578, 0.9511], ["O", 0.9795, 0.4352, 0.3672], ["O", 0.6614, 0.6978, 0.3699], ["Y", 0.6745, 0.1066, 0.2833], ["Mg", 0.925, 0.0157, 0.4356], ["O", 0.824, 0.573, 0.6368], ["O", 0.0655, 0.5104, 0.609], ["Mg", 0.5132, 0.2145, 0.1058], ["Mg", 0.3056, 0.0413, 0.0733], ["O", 0.6806, 0.1633, 0.0847], ["O", 0.7416, 0.4485, 0.4323], ["O", 0.6337, 0.7473, 0.6195], ["Mg", 0.5686, 0.6324, 0.2422], ["Mg", 0.0416, 0.7715, 0.4118], ["O", 0.546, 0.8527, 0.9395], ["Mg", 0.6675, 0.764, 0.0325], ["O", 0.2165, 0.379, 0.8742], ["O", 0.4933, 0.2489, 0.2751], ["Mg", 0.8814, 0.1717, 0.7022], ["O", 0.5714, 0.5311, 0.6263], ["O", 0.7787, 0.9565, 0.3682], ["O", 0.5093, 0.9966, 0.3842], ["O", 0.9262, 0.6824, 0.3095], ["Y", 0.3262, 0.9614, 0.5446], ["Mg", 0.8125, 0.2904, 0.0968], ["O", 0.1806, 0.7107, 0.3237], ["Y", 0.854, 0.847, 0.214], ["O", 0.9904, 0.9338, 0.0794], ["Y", 0.007, 0.6625, 0.698], ["O", 0.1363, 0.7105, 0.8331], ["Mg", 0.4127, 0.7653, 0.0261], ["Mg", 0.8307, 0.5286, 0.302], ["O", 0.4322, 0.3543, 0.048], ["Y", 0.533, 0.5013, 0.9643], ["Y", 0.7016, 0.441, 0.7336], ["O", 0.2808, 0.1202, 0.4319], ["O", 0.0538, 0.7956, 0.5745], ["Mg", 0.7419, 0.6988, 0.7384], ["O", 0.2777, 0.8795, 0.0136], ["Mg", 0.2045, 0.459, 0.5275], ["Mg", 0.4635, 0.9024, 0.2402], ["O", 0.2339, 0.4778, 0.3594], ["Mg", 0.5711, 0.3618, 0.3967], ["O", 0.8241, 0.2358, 0.2627], ["Mg", 0.032, 0.9339, 0.6683], ["O", 0.0937, 0.956, 0.8369], ["O", 0.0157, 0.159, 0.3913], ["O", 0.2147, 0.2103, 0.205], ["O", 0.097, 0.6837, 0.081], ["Mg", 0.1544, 0.0702, 0.3215], ["O", 0.8383, 0.7355, 0.0409], ["O", 0.1686, 0.4352, 0.1193], ["Mg", 0.5877, 0.9959, 0.0315], ["O", 0.4293, 0.7409, 0.2045], ["O", 0.8713, 0.8036, 0.7743], ["O", 0.9304, 0.2999, 0.5895], ["O", 0.5046, 0.3775, 0.8062], ["Y", 0.1872, 0.5592, 0.9539], ["O", 0.4659, 0.0543, 0.1423], ["O", 0.1967, 0.3016, 0.6154], ["Mg", 0.6839, 0.5978, 0.513], ["O", 0.7357, 0.3746, 0.9477], ["O", 0.986, 0.5254, 0.8657], ["Mg", 0.3888, 0.1107, 0.2997], ["O", 0.3777, 0.6215, 0.941], ["O", 0.6812, 0.5921, 0.855], ["O", 0.6241, 0.9814, 0.6663], ["Y", 0.0632, 0.3762, 0.7556], ["O", 0.4785, 0.5009, 0.3106], ["Y", 0.5849, 0.1608, 0.6032], ["Y", 0.449, 0.6982, 0.6624], ["O", 0.3606, 0.8689, 0.732]]}, "run_times": ["r²SCAN and HSE06 on the channel's crystal in our DFT code (8 atoms): 8 s on 16 vCPUs (Intel Xeon).", "melt, quench and vibrations of the glass with PET-MAD, 6 runs (110 atoms): 3,032 to 3,095 s each on 4 vCPUs (AMD EPYC).", "r²SCAN relaxation of the glass in our DFT code, 6 runs (110 atoms): 83 to 278 s each on 16 vCPUs (AMD EPYC, Intel Xeon).", "levels of the glass in our DFT code, once with HSE06 and twice with dielectric-dependent PBE0, 6 runs (110 atoms): 227 to 669 s each on 16 vCPUs (AMD EPYC, Intel Xeon).", "melt and quench of the insulator on the channel with PET-MAD, 10 runs (290 atoms): 727 to 2,215 s each on 16 vCPUs (AMD EPYC, Intel Xeon).", "r²SCAN relaxation of the stack in our DFT code, 10 runs (386 atoms): 258 to 1,148 s each on 16 vCPUs (AMD EPYC, Intel Xeon)."]}